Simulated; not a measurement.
{"formula": "TmRuSi", "space_group": "Pnma", "property": "optical response and colour of a metal", "method": {"name": "r²SCAN", "program": "our DFT code", "known_error": "In our tests on 21 metals, its reflectance near 633 nm missed the measured one by 4 percentage points in the median, but by 19 to 28 in copper, TiN and AuAl₂, and in an earlier test by 38 in VN."}, "notes": ["The spectrum is that of independent particles, without local fields or spin–orbit coupling. The free electrons' damping isn't calculated, but taken as 0.1 eV. The transitions between bands are smeared by 0.1 eV, and their lifetimes, which would smooth peaks and dips, are left out.", "A reflectance is a flat surface's at normal incidence, and the colour is that of its mirror reflection in daylight. They and ε are means over polarisations. The film is free-standing and has that mean ε, and the sunlight is AM1.5G. The sphere is far smaller than the wavelength, and a value for a range is a mean over photon energy.", "The 4f electrons of Tm are held in the core, so every transition from or to them is missing.", "The lowest plasmon is taken as the first energy at which ε₁ rises through zero with an ε₂ under 2, or under 5 if that zero is sharp. The strongest peak of energy loss can lie far higher. Over 8 eV ε₁ often grazes zero, so the plasmon can be many eV wide, and another zero could have counted. Its energy hasn't been tested against measurement.", "The remaining notes are on the crystal's structure and ground state.", "Tm is calculated as trivalent, with its 4f electrons held in the core, so their moment and levels are left out. Its PAW file is pslibrary's, regenerated with an added f projector that was set by agreement with VASP."], "caution": "The crystal's structure or ground state is in some doubt; see the notes after the results.", "values": {"unscreened_plasma_energy_of_free_electrons_eV": 3.1, "least_unscreened_plasma_energy_over_polarisations_eV": 2.12, "polarisation_of_plasmon_and_onset": "along b", "lowest_plasmon_eV": 18.06, "interband_onset_eV": null, "reflectance_percent": {"450 nm": 44, "550 nm": 46, "633 nm": 49, "650 nm": 50}, "permittivity_at_633_nm": {"ε1": 4.1, "ε2": 18}, "interband_ε2": {"0.5 eV": 44, "0.75 eV": 30, "1 eV": 23, "1.25 eV": 22, "1.5 eV": 19, "2 eV": 18, "3 eV": 14, "5 eV": 7.9}, "colour_CIELAB": {"L*": 74, "a*": 1, "b*": 2, "C*": 3}, "sunlight_absorbed_by_an_opaque_piece_percent": 49, "daylight_through_a_10_nm_film_percent": 27, "width_of_hyperbolic_range_eV": 0.0, "absorption_of_a_small_sphere_in_water_um2_per_um3": {"400 to 700 nm": 14, "700 to 1350 nm": 5.9}, "mean_interband_ε2_from_800_to_2500_nm": 27}, "structure": {"cell": {"a": 6.885, "b": 4.275, "c": 7.028}, "sites": [["Tm", "4c", 0.0129, 0.25, 0.1884], ["Ru", "4c", 0.3458, 0.25, 0.9347], ["Si", "4c", 0.1972, 0.25, 0.6066]], "relaxed_in": "r²SCAN", "starting_structure": "a calculated one from the Materials Project"}, "ground_state": {"method": "r²SCAN", "program": "our DFT code", "energy_above_hull_meV_per_atom": 0, "magnetic_order_without_4f_moments": "none"}, "notes_on_the_results": {"notes": ["The free electrons' plasma energy is 3.10 eV (2.1 along a, 3.8 along b and 3.1 along c). The plasmon is given for light polarised along b, where the crystal conducts best. That polarisation's ε₁ first rises through zero at 1.12 eV, but with an ε₂ of 17 that is too damped to count as a plasmon. The lowest zero that is sharp, or has little loss, is the plasmon at 18.06 eV.", "For light polarised along b, the ε₂ of the transitions between bands is already over 1 at 0.3 eV, the lowest energy that is looked at, so no onset is given. A clear window, in which it stays under 1 just above the plasmon, is looked for only where the plasmon lies under 5 eV.", "At 633 nm, depending on the polarisation, it reflects 47% along a, 47% along b and 53% along c, a contrast of 6 points.", "The absorption of a small sphere of it in water has no strong, clear peak between 0.5 and 5 eV, but rises to 52 μm² per μm³ by 5 eV. The sphere's plasmon needs ε₁ near −3.5 and a small ε₂.", "From 6.62 eV to 8 eV, the highest that is looked at, ε₁ is negative for one polarisation and positive for another, and that is the widest of several such stretches. But to count as hyperbolic it has to be larger in size than ε₂ in both, and no such range is 0.05 eV wide. Within that stretch it comes nearest at 7.62 eV, where ε is 0.76 + 6.2i along a, 0.02 + 7.8i along b and −0.67 + 5.3i along c.", "The remaining notes are on the crystal's structure and ground state.", "Learned potentials relaxed some other structures of this formula and put them higher, and DFT didn't calculate them, so one may still be lower."]}, "run_times": {"this_property": ["Our DFT code, r²SCAN single point with independent-particle optics (12 atoms, 300 k-points, 102 empty bands): 37 min on 4 vCPUs (AMD EPYC)."]}}